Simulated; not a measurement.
{"film": "amorphous InGaZnO₄", "defect": "one added H", "method": "Plane-wave PAW DFT in VASP 6.6.1, with the potentials In_d, Ga_d_GW, Zn, O and H, at 450 eV, in a periodic amorphous cell of about 72 metal atoms, made self-consistent at the one k-point (¼, ¼, ¼). Each run begins with a rough one in PBEsol, which in a charged cell gives a BRMIX warning, as it starts from neutral atoms. Every run is a single point at a structure that r²SCAN relaxed in our DFT code, in a cell that a learned potential had quenched. A defect's structure is a minimum from a search about one site. It needn't be the lowest there, nor its charge the stable one. The cell has one defect for about 100 O, and a uniform background cancels any charge. Its O are matched to the perfect film's by the least movement, which also names any vacant site, and a distance from the defect is from the nearest of that site and its H. r²SCAN and LAK are meta-GGAs, and HSE06 is a screened hybrid. A shift is a core electron's binding energy, as XPS sees it, less its element's mean in the perfect cell. An initial-state shift has no hole, and is that of the depth of r²SCAN's 1s level, for the metals too. A shift with the hole comes from the cost in total energy of taking an electron from one atom's O 1s, In 3d, Ga 2p or Zn 2p shell and out of the cell, while the valence electrons relax, without spin, and the atoms and the other core electrons are held. That cost less the 1s level's depth is set against its mean over eight O, or two atoms of that metal, drawn at random from the perfect cell, and the difference is added to the initial-state shift. A defect's cell is aligned with the perfect one on the levels of the half of the atoms that lie furthest from the defect. The atoms described are any hydroxyl's O, the nearest metal to any H on metal and, where electrons are trapped, the nearby metal or pair of metals whose spheres gain most s electrons in r²SCAN. Beside an H, those must also match the metals that hold the electrons in our DFT code. If that leaves no O or no metal, the most changed one is added, which is that within 4 Å whose 1s level the defect moves most, up or down. In, Ga and Zn count as bonded to O within 2.65, 2.35 and 2.5 Å, and to H within 2.45, 2.2 and 2.25, and H to O within 1.3.", "film's_making": "The film is modelled by 8 cubic, periodic and stoichiometric cells of 168 atoms, with no surface and no hydrogen of their own. A learned potential cooled each from a melt, at 10 K/ps from 1,900 to 700 K, at no pressure. r²SCAN relaxed the cells to zero pressure, though a cube keeps a shear stress of about 1 GPa, and aged them: it put a vacancy (neutral, and +2) or a proton at each O, or a hydride beside each metal atom, relaxed, undid that and relaxed again, and kept any form that was over 0.04 eV lower with no O–O or metal–metal bond. A wider search can still find lower ones. A sputtered or ALD film isn't made so, and its structure may differ.", "known_errors": "An initial-state shift can have the wrong sign beside a defect: in our first 450 or so defects, r²SCAN's hole added 0.4 to 1.0 eV at a hydroxyl, and took 0.3 to 1.0 eV from a metal with trapped electrons, 0.2 ± 0.1 from a hydride's metal and 0.1 ± 0.2 from an O beside a vacancy. Beside a charged defect that was alone, with no free carriers, the shifts would be roughly 0.2 eV higher for each positive charge and lower for each negative one, which can be 100% of them, and that isn't added. The few drawn atoms leave the zero of the shifts with a hole unsure by about 0.04 eV, or 8% of a shift of 0.5 eV. In five defects' cells, a cutoff of 600 eV or four k-points moved r²SCAN's shifts by at most 0.01 eV, or 2% of their mean size. Between gases, such shifts were within about 5% of those of PySCF with all electrons, though each metal had only two or three gases. No larger cell was tried, and no second code has repeated a film.", "lab_check": "Against hydroxyls' measured O 1s shifts in eight crystalline hydroxides and oxyhydroxides, r²SCAN's were 14% (0.16 eV) off on average, mostly too small, which passes our bar of 25%. LAK's and HSE06's were 12% off. In amorphous InGaZnO₄, ZnGa₂O₄ and ZnAl₂O₄, seven separations of O 1s from a metal's line, less the same in that metal's own oxide, were 92% (0.23 eV) off in r²SCAN, which misses that bar, though the sources themselves scatter by 0.1 to 0.3 eV. The shifts of metal–metal bonds in GaSe and InSe had the right sign and were 33% too small, but are too few for a test. No shift at a vacancy or a hydride was checked.", "series": "XPS shifts: added H atoms in amorphous InGaZnO₄", "cell": {"name": "cell 7, site 140", "atoms_with_no_defect": "In24 Ga24 Zn24 O96", "side_Å": 12.85, "film's_density_g/cm³": 5.84}, "charge": "+1", "hydrogen_is": "a hydroxyl", "atoms_within_4_Å_of_the_defect_or_described_below,_by_their_numbers_in_this_cell,_xyz_in_Å": "H 168: 0.00 0.00 0.00; O 85: -0.03 0.94 0.26; O 122: -1.13 0.05 -2.02; O 139: -0.11 -2.37 0.79; Zn 70: -1.58 1.03 1.65; Ga 40: -1.23 1.80 -1.27; In 21: 2.07 1.51 0.34; O 154: 2.24 0.83 -1.58; O 148: -2.70 -0.41 1.24; O 140: 0.93 -2.02 -2.26; O 113: 2.54 0.42 2.01; O 128: -2.45 2.17 0.18; In 23: -2.13 -2.34 1.32; In 19: -0.34 -3.24 -1.10; Ga 33: -2.66 -1.03 -2.06; O 94: 0.03 3.13 -1.66; O 166: -2.49 -2.49 -0.88; O 99: 0.29 -0.43 3.60; In 13: 0.13 -0.59 -3.59; O 130: -0.66 2.08 2.98; Zn 57: 1.46 -3.34 1.46; O 102: 3.62 -1.41 -0.73", "atoms": [{"line": "O 1s of atom 85", "is": "a hydroxyl's O", "neighbours_(and_how_many_O_each_metal_has)": "Zn at 2.08 Å (4 O), Ga at 2.13 Å (5 O), In at 2.18 Å (5 O); H at 0.974 Å", "from_the_defect_Å": 0.97, "in_the_perfect_film": "Ga at 1.89 Å (5 O), Zn at 1.91 Å (4 O), In at 2.02 Å (5 O)", "moved_from_there_Å": 0.35, "initial-state_shift_in_r²SCAN_eV": 0.85, "of_which_the_change_from_the_perfect_film_eV": 1.88, "shift_with_the_hole_eV": {"r²SCAN": 1.52, "LAK": 1.63, "HSE06": 1.53}}, {"line": "Zn 2p of atom 70", "is": "the most changed metal within 4 Å", "neighbours": "O at 1.88, 1.92, 2.06 and 2.08 Å; nearest metal Zn at 3.03 Å", "from_the_defect_Å": 2.51, "in_the_perfect_film": "O at 1.88, 1.91, 1.97 and 2.12 Å; nearest metal Ga at 2.91 Å", "moved_from_there_Å": 0.15, "initial-state_shift_in_r²SCAN_eV": 0.04, "of_which_the_change_from_the_perfect_film_eV": 0.52, "shift_with_the_hole_eV": {"r²SCAN": 0.02, "LAK": 0.02, "HSE06": 0.03}}], "other_atoms_within_4_Å": {"columns": "the atom (and its neighbours), its distance from the defect in Å, its initial-state shift in r²SCAN, and the change in that from the perfect film, in eV", "rows": ["O 122 (InGa2) 2.32 0.30 0.30", "O 139 (In2Zn) 2.50 -0.43 0.19", "Ga 40 (5 O) 2.52 0.17 0.48", "In 21 (5 O) 2.59 0.18 0.51", "O 154 (In2Ga) 2.86 -0.23 0.08", "O 148 (InZn2) 3.00 -0.59 0.15", "O 140 (In2Ga) 3.17 -0.30 0.04", "O 113 (In2GaZn) 3.26 0.17 0.01", "O 128 (InGaZn2) 3.28 0.18 0.39", "In 23 (5 O) 3.43 -0.18 0.09", "In 19 (6 O) 3.44 -0.46 0.04", "Ga 33 (4 O) 3.52 0.18 0.11", "O 94 (InGa2) 3.54 0.03 0.26", "O 166 (In2GaZn) 3.63 0.41 0.03", "O 99 (Ga3) 3.64 0.72 -0.01", "In 13 (4 O) 3.64 -0.05 0.09", "O 130 (InGaZn2) 3.70 0.40 0.14", "Zn 57 (5 O) 3.93 0.12 0.08", "O 102 (InGa2) 3.95 0.05 0.05"]}, "initial-state_shifts_in_r²SCAN_of_the_cell's_95_O_other_than_a_hydroxyl's": {"mean_change_from_the_perfect_film_of_the_12_within_4_Å_eV": 0.14, "greatest_eV": {"here": 0.89, "at_the_same_sites_in_the_perfect_film": 0.81}, "number_over_+0.8_eV": {"here": 1, "at_the_same_sites_in_the_perfect_film": 1}}, "rough_addition_to_the_shifts_beside_the_defect_if_it_were_alone,_with_no_background_or_free_carriers,_as_a_point_charge_in_the_film's_calculated_static_permittivity_eV": 0.2, "mean_seconds_for_one_hole_on_16_vCPUs,_with_the_last_two_starting_from_r²SCAN's_orbitals": {"the start in PBEsol": 201, "r²SCAN": 342, "LAK": 427, "HSE06": 2198}, "run_times": ["r²SCAN ground state, with core levels and field gradients, in VASP, 2 runs (168 to 169 atoms): 541 to 674 s each on 16 vCPUs (AMD EPYC).", "single points with a core hole in r²SCAN, then LAK, then HSE06, in VASP, 2 runs (169 atoms): 2,516 to 3,823 s each on 16 vCPUs (AMD EPYC, Intel Xeon).", "LAK ground state, with core levels and field gradients, in VASP (169 atoms): 797 s on 16 vCPUs (Intel Xeon).", "HSE06 ground state, with core levels and field gradients, in VASP (169 atoms): 4,668 s on 16 vCPUs (AMD EPYC)."]}